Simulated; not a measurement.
{"material": "amorphous As₃₁Sb₂₂Ge₁₂Te₃₅", "family": "selector and phase-change alloys", "design": {"base": "Te", "second": "As", "second_percent": 31, "third": "Ge", "third_percent": 12, "fourth": "Sb", "fourth_percent": 22}, "nominal_atomic_percent": {"As": 31.0, "Ge": 12.0, "Sb": 22.0, "Te": 35.0}, "method": "One cell of this glass, which learned potentials quenched from the melt and DFT then relaxed. One cell's values scatter about the glass's. The melts were cooled under a load, which was chosen to bring six trial glasses near their measured densities. So fast a quench leaves more disorder than a real glass has, and the composition may really crystallise or unmix. VASP then calculated the cells in r²SCAN+rVV10 at one k-point, without spin. A cell counts as relaxed if no force is over 0.15 eV/Å. A learned potential proposes how the ions follow a strain or a field, and directions in which it slides are pinned. That can leave one cell's modulus a fifth too high. The moduli are Voigt's averages, an upper bound. Neighbours are counted within 0.4 Å of the sum of their covalent radii but not across four-membered rings, and their means are over the atoms. The mean bond length averages each kind of bond's median. The formation energy is from the elements' crystals and molecules, whose runs had their own cutoff and k-meshes, with no correction. The electrons' responses are plain r²SCAN's. The spectrum is of independent electrons on a finer mesh, with the empty bands raised by HSE06's shift. Tauc's line is fitted where α is 100,000 to 400,000 per cm. The index is at 1550 nm, from that spectrum alone. The index leaves out the defects' absorption, below the Tauc gap or under 0.25 eV in r²SCAN. A nearly gapless cell's index can be a fifth from the others'.", "check_against_measurements": {"summary": "Against measurements on chalcogenide films and glasses, this method's mean error, and its root-mean-square error in a change, were: density 3% low and 4% (32 cases, and 1 with no value); Young's modulus 14% low and 20% (32 cases); index 7% high and 11% (18 cases); dielectric constant κ 4% high and 24% (8 cases, and 2 with no value); Tauc gap 22% low and 29% (27 cases). Over amorphous materials of all sorts, they were 1% high and 2% for 50 bond lengths, and 1% high and 13% for 53 coordination numbers. Between like materials the Tauc gap did no better than predicting no change. There were too few cases to judge dielectric constant κ. No formation energy or thermal conductivity was compared.", "properties": {"density": {"bar": "met", "least_change_taken_as_resolved": "10%"}, "Young's modulus": {"bar": "missed, with an error in a change of 20%, against a bar of 13% and 44% for predicting no change", "least_change_taken_as_resolved": "22%"}, "refractive index": {"bar": "missed, with an error in a change of 11%, against a bar of 3.5% and 22% for predicting no change", "least_change_taken_as_resolved": "13%"}, "mean bond length": {"bar": "missed, with an error in a change of 2.7% among films, against a bar of 2% and 22% for predicting no change", "least_change_taken_as_resolved": "4%"}, "mean coordination number": {"bar": "missed, with an error in a change of 13% (15% among films), against a bar of 10% and 69% for predicting no change", "least_change_taken_as_resolved": "17%"}}, "failed": {"Tauc gap, between like materials": "an error in a change of 29%, against a bar of 9% and 24% for predicting no change"}}, "atoms_in_the_cell": {"As": 32, "Ge": 12, "Sb": 22, "Te": 36}, "density_g_per_cm3": 5.65, "youngs_modulus_gpa": 30.711, "mean_coordination": 2.843, "mean_bond_length_angstrom": 2.698, "formation_energy_ev_per_atom": 0.076, "bulk_modulus_gpa": 21.879, "shear_modulus_gpa": 12.129, "failures": [], "structure_from_the_learned_potential": {"cubic_cell_side_angstrom": 14.525, "positions_angstrom": {"As": [[2.997, 9.425, 13.223], [9.678, 8.973, 14.512], [6.411, 4.978, 1.113], [10.117, 6.02, 8.555], [6.321, 10.105, 14.376], [3.194, 4.489, 12.002], [7.76, 8.716, 12.89], [11.522, 9.165, 3.399], [6.175, 2.889, 14.285], [1.444, 7.685, 12.412], [0.13, 12.918, 10.085], [12.647, 10.014, 5.45], [11.372, 6.844, 4.379], [2.14, 8.988, 0.988], [2.722, 6.564, 10.656], [0.277, 4.622, 5.597], [5.027, 4.078, 2.972], [0.234, 9.586, 11.218], [14.172, 9.174, 0.75], [9.737, 1.205, 13.703], [1.592, 2.956, 10.913], [10.078, 8.311, 7.622], [11.273, 10.584, 13.56], [8.785, 10.515, 11.515], [6.413, 7.178, 8.948], [1.456, 11.268, 12.68], [8.764, 12.339, 13.188], [0.024, 0.815, 9.632], [8.414, 11.011, 0.731], [8.565, 6.858, 10.287], [12.207, 7.786, 6.555], [4.36, 2.272, 1.392]], "Ge": [[4.349, 0.206, 2.94], [13.735, 6.211, 4.063], [8.236, 8.16, 5.941], [2.898, 11.204, 3.421], [5.026, 1.375, 10.383], [12.647, 11.282, 1.222], [11.844, 11.615, 8.467], [13.18, 9.161, 13.041], [11.432, 0.278, 0.755], [1.492, 6.249, 6.998], [8.926, 4.671, 6.818], [7.922, 1.516, 0.857]], "Sb": [[5.501, 8.493, 1.851], [9.799, 0.794, 7.857], [2.256, 6.252, 0.544], [6.303, 9.365, 7.248], [1.814, 8.858, 6.383], [7.245, 5.876, 4.999], [2.76, 12.428, 10.578], [7.626, 2.786, 8.181], [0.679, 0.283, 1.8], [1.331, 14.349, 5.861], [6.949, 14.501, 4.665], [8.101, 7.072, 2.395], [12.474, 1.052, 11.421], [11.925, 6.817, 0.819], [12.926, 4.056, 7.518], [6.165, 13.011, 12.933], [12.037, 14.2, 4.32], [5.254, 8.748, 10.801], [10.376, 3.83, 13.066], [4.495, 7.916, 5.487], [5.683, 2.103, 6.172], [4.806, 0.073, 8.028]], "Te": [[7.844, 13.293, 7.164], [2.997, 0.881, 12.002], [10.908, 2.872, 10.017], [3.582, 12.649, 5.647], [2.427, 1.635, 7.828], [8.909, 9.63, 3.823], [4.941, 3.969, 10.095], [13.355, 13.422, 14.086], [10.082, 4.659, 1.265], [12.273, 6.713, 12.547], [0.588, 8.429, 3.841], [8.422, 2.192, 3.341], [0.475, 5.911, 9.417], [10.594, 13.38, 9.945], [12.023, 9.35, 9.659], [14.065, 5.154, 1.693], [3.981, 5.529, 6.974], [13.235, 1.179, 7.374], [1.984, 2.704, 0.34], [3.134, 9.806, 9.201], [6.682, 13.791, 1.184], [6.564, 11.251, 10.273], [14.329, 11.993, 7.679], [7.902, 4.713, 11.826], [10.551, 11.481, 6.219], [7.266, 0.744, 11.542], [3.027, 5.691, 3.233], [5.57, 10.735, 3.674], [14.236, 12.558, 3.661], [10.268, 13.086, 2.409], [12.625, 1.882, 2.483], [5.033, 6.466, 14.001], [10.95, 3.546, 5.545], [2.079, 1.752, 3.91], [14.168, 3.183, 12.662], [3.04, 13.006, 1.299]]}}, "structure_relaxed_by_dft": {"cubic_cell_side_angstrom": 14.578, "positions_angstrom": {"As": [[3.132, 9.47, 13.41], [9.652, 8.993, 14.475], [6.425, 4.951, 1.108], [9.971, 6.031, 8.518], [6.329, 10.195, 14.34], [3.169, 4.655, 11.979], [7.758, 8.833, 12.814], [11.638, 9.132, 3.392], [6.209, 2.86, 14.328], [1.508, 7.869, 12.423], [0.206, 12.847, 10.22], [12.739, 9.928, 5.499], [11.396, 6.799, 4.407], [2.072, 8.939, 1.017], [2.728, 6.715, 10.623], [0.234, 4.571, 5.711], [5.054, 4.064, 2.987], [0.386, 9.797, 11.212], [14.174, 9.247, 0.576], [9.833, 1.208, 13.758], [1.547, 2.817, 10.938], [10.041, 8.312, 7.598], [11.273, 10.676, 13.661], [8.83, 10.644, 11.509], [6.394, 7.271, 8.927], [1.589, 11.326, 12.819], [8.788, 12.42, 13.247], [0.107, 0.786, 9.762], [8.43, 11.031, 0.724], [8.529, 6.943, 10.305], [12.195, 7.716, 6.606], [4.406, 2.236, 1.387]], "Ge": [[4.447, 0.086, 2.832], [13.753, 6.105, 4.125], [8.282, 8.117, 5.829], [2.921, 11.189, 3.512], [5.11, 1.419, 10.429], [12.644, 11.299, 1.297], [11.915, 11.599, 8.549], [13.201, 9.304, 12.88], [11.494, 0.286, 0.809], [1.432, 6.246, 7.069], [8.778, 4.726, 6.748], [7.983, 1.481, 0.862]], "Sb": [[5.57, 8.531, 1.726], [9.851, 0.932, 7.928], [2.165, 6.201, 0.515], [6.412, 9.429, 7.206], [1.787, 8.812, 6.329], [7.15, 5.893, 4.836], [2.87, 12.402, 10.688], [7.552, 2.833, 8.176], [0.687, 0.291, 1.886], [1.316, 14.33, 5.93], [6.957, 0.027, 4.698], [8.199, 7.1, 2.286], [12.488, 1.09, 11.553], [12.13, 7.124, 0.794], [12.881, 4.15, 7.667], [6.17, 13.077, 12.889], [12.058, 14.204, 4.454], [5.198, 8.881, 10.755], [10.391, 3.842, 13.211], [4.543, 7.89, 5.553], [5.632, 2.092, 6.203], [4.842, 0.06, 8.092]], "Te": [[8.016, 13.373, 7.033], [3.096, 0.912, 12.085], [10.849, 2.872, 10.061], [3.559, 12.585, 5.798], [2.466, 1.596, 7.99], [9.023, 9.645, 3.759], [5.045, 4.058, 10.235], [13.391, 13.455, 14.166], [10.183, 4.737, 1.255], [12.41, 6.777, 12.589], [0.584, 8.298, 3.817], [8.34, 2.233, 3.388], [0.435, 6.041, 9.508], [10.682, 13.452, 9.958], [11.891, 9.358, 9.801], [14.024, 5.15, 1.678], [3.973, 5.597, 7.193], [13.359, 1.282, 7.493], [2.048, 2.742, 0.394], [3.229, 9.989, 9.026], [6.682, 13.808, 1.137], [6.603, 11.345, 10.241], [14.451, 11.888, 7.82], [7.835, 4.84, 11.818], [10.697, 11.446, 6.218], [7.359, 0.729, 11.567], [3.084, 5.725, 3.193], [5.592, 10.683, 3.588], [14.326, 12.645, 3.743], [10.285, 13.178, 2.493], [12.644, 1.845, 2.642], [4.937, 6.312, 13.973], [10.983, 3.675, 5.627], [2.128, 1.677, 3.997], [14.242, 3.161, 12.74], [2.962, 12.955, 1.33]]}}, "run_times": ["melt and quench on a learned NEP in LAMMPS, and an anneal on PET-MAD-S 1.6, 6 runs (98 to 102 atoms): 755 to 1,100 s each on 4 vCPUs (AMD EPYC, Intel Xeon).", "r²SCAN+rVV10 relaxation in VASP, 6 runs (98 to 102 atoms): 557 to 2,045 s each on 16 vCPUs (AMD EPYC).", "r²SCAN response to a field in VASP (98 atoms): 2,069 s on 16 vCPUs (Intel Xeon).", "r²SCAN+rVV10 elastic constants in VASP, 6 runs (98 to 102 atoms): 745 to 2,220 s each on 16 vCPUs (AMD EPYC, Intel Xeon).", "HSE06 levels in VASP, 4 runs (98 to 102 atoms): 156 to 385 s each on 16 vCPUs (AMD EPYC, Intel Xeon).", "r²SCAN optical spectrum in VASP, 4 runs (98 to 102 atoms): 380 to 804 s each on 16 vCPUs (AMD EPYC, Intel Xeon).", "r²SCAN response to a field in VASP, with no result, 3 runs: 130 to 10,945 s each on 16 vCPUs (AMD EPYC)."]}